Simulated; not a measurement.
{"formula": "Y4Ir3Ge", "space_group": "Pmm2", "property": "optical response and colour of a metal", "method": {"name": "r²SCAN", "program": "dft", "known_error": "In our tests on 21 metals, its reflectance near 633 nm missed the measured one by 4 percentage points in the median, but by 19 to 28 in copper, TiN and AuAl₂, and in an earlier test by 38 in VN."}, "notes": ["The spectrum is that of independent particles, without local fields or spin–orbit coupling. The free electrons' damping isn't calculated, but taken as 0.1 eV. The transitions between bands are smeared by 0.1 eV, and their lifetimes, which would smooth peaks and dips, are left out.", "A reflectance is a flat surface's at normal incidence, and the colour is that of its mirror reflection in daylight. They and ε are means over polarisations. The film is free-standing and has that mean ε, and the sunlight is AM1.5G. The sphere is far smaller than the wavelength, and a value for a range is a mean over photon energy.", "The lowest plasmon is taken as the first energy at which ε₁ rises through zero with an ε₂ under 2, or under 5 if that zero is sharp. The strongest peak of energy loss can lie far higher. Over 8 eV ε₁ often grazes zero, so the plasmon can be many eV wide, and another zero could have counted. Its energy hasn't been tested against measurement."], "structure": {"cell": {"a": 3.972, "b": 4.168, "c": 10.572}, "sites": [["Y", "1a", 0, 0, 0], ["Y", "1b", 0, 0.5, 0.2929], ["Y", "1c", 0.5, 0, 0.5005], ["Y", "1d", 0.5, 0.5, 0.7811], ["Ir", "1a", 0, 0, 0.7274], ["Ir", "1b", 0, 0.5, 0.5673], ["Ir", "1c", 0.5, 0, 0.215], ["Ge", "1d", 0.5, 0.5, 0.073]], "relaxed_in": "r²SCAN", "starting_structure": "a calculated one from the Alexandria database"}, "values": {"unscreened_plasma_energy_of_free_electrons_eV": 2.55, "least_unscreened_plasma_energy_over_polarisations_eV": 1.5, "polarisation_of_plasmon_and_onset": "along a", "lowest_plasmon_eV": 13.91, "interband_onset_eV": null, "reflectance_percent": {"450 nm": 57, "550 nm": 56, "633 nm": 59, "650 nm": 59}, "permittivity_at_633_nm": {"ε1": -2.0, "ε2": 25}, "interband_ε2": {"0.5 eV": 57, "0.75 eV": 52, "1 eV": 36, "1.25 eV": 34, "1.5 eV": 29, "2 eV": 24, "3 eV": 12, "5 eV": 7.2}, "plasmonic_quality_−ε1/ε2_at_633_nm": 0.08, "colour_CIELAB": {"L*": 80, "a*": 1, "b*": 0, "C*": 1}, "sunlight_absorbed_by_an_opaque_piece_percent": 41, "daylight_through_a_10_nm_film_percent": 21, "width_of_hyperbolic_range_eV": 0.0, "absorption_of_a_small_sphere_in_water_um2_per_um3": {"400 to 700 nm": 14, "700 to 1350 nm": 4.1}, "mean_interband_ε2_from_800_to_2500_nm": 41}, "ground_state": {"method": "r²SCAN", "program": "dft", "energy_above_hull_meV_per_atom": 42, "magnetic_order": "none"}, "notes_on_the_results": {"notes": ["The free electrons' plasma energy is 2.55 eV (3.3 along a, 2.6 along b and 1.5 along c). The plasmon is given for light polarised along a, where the crystal conducts best. That polarisation's ε₁ first rises through zero at 0.76 eV, but with an ε₂ of 38 that is too damped to count as a plasmon. The lowest zero that is sharp, or has little loss, is the plasmon at 13.91 eV.", "For light polarised along a, the ε₂ of the transitions between bands is already over 1 at 0.3 eV, the lowest energy that is looked at, so no onset is given. A clear window, in which it stays under 1 just above the plasmon, is looked for only where the plasmon lies under 5 eV.", "At 633 nm, by axis, ε is −2.5 + 24i along a, −6.7 + 27i along b and 3.2 + 23i along c. Depending on the polarisation, it reflects 58% along a, 63% along b and 54% along c, a contrast of 9 points.", "The absorption of a small sphere of it in water has no strong, clear peak between 0.5 and 5 eV, but rises to 65 μm² per μm³ by 5 eV. The sphere's plasmon needs ε₁ near −3.5 and a small ε₂.", "From 0.80 eV to 2.64 eV, ε₁ is negative for one polarisation and positive for another, and that is the widest of several such stretches. But to count as hyperbolic it has to be larger in size than ε₂ in both, and no such range is 0.05 eV wide. Within that stretch it comes nearest at 2.36 eV, where ε is −3.3 + 18i along a, −9.0 + 20i along b and 5.6 + 20i along c."]}, "run_times": {"this_property": ["r²SCAN single point with independent-particle optics (8 atoms, 336 k-points, 168-point k-mesh for the optics, 141 bands, k·p interpolation between the k-points): 97 s on 4 vCPUs (AMD EPYC)."]}}